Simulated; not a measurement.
{"formula": "Ba3Mg2Bi4", "space_group": "C2/m", "property": "relaxed structure and formation energy", "method": {"name": "r²SCAN+rVV10", "program": "dft", "known_error": "On compounds with a large volume per atom in our tests, it missed measured formation enthalpies by 0.06 eV per atom and volumes by 1.7% on average. Its competing phases and elements may have used any of our builds. Put on one zero, their energies agreed within 0.13 meV per atom in nine of ten, but about one magnetic run in fifty ended in another state."}, "notes": ["A learned potential took the relaxation's first steps, and DFT finished it. No distortion of lower symmetry was looked for, except any that an order of spins or orbitals brings, so the crystal may be unstable against one.", "The values with spin–orbit coupling rest on a further run, with no atom moved and the spins started along c. All the others leave it out.", "The hull is built from a list of measured and predicted phases of these elements, in the same method. Most of those were relaxed by a learned potential and then loosely by DFT, which in a few left the potential's cell as it was.", "Without spin–orbit coupling, which lowers free atoms of Tl, Pb, Bi and Po, the cohesive energy is too high.", "A label such as Ba1 counts that element's sites, in the structure's order.", "The formation energy is relative to bcc Ba, hcp Mg and rhombohedral Bi.", "Its gap is called direct or indirect in the zone of the magnetic cell, which is twice as large as the crystal's primitive cell and folds its bands.", "Without spin–orbit coupling, the gap in r²SCAN+rVV10 of a compound of Pb, Bi or Po can be far wider than the real one, as it is in PbTe and Bi₂Te₃.", "With spin–orbit coupling a gap in r²SCAN+rVV10 is usually too narrow, so it needn't be nearer the real one than the gap without.", "r²SCAN+rVV10 can choose the wrong magnetic order, or give one to a crystal that really has none."], "structure": {"cell": {"a": 14.536, "b": 4.835, "c": 10.344, "beta": 117.05}, "sites": [["Ba", "2a", 0, 0, 0], ["Ba", "4i", 0.38, 0, 0.3052], ["Mg", "4i", 0.3062, 0, 0.6411], ["Bi", "4i", 0.0929, 0, 0.3943], ["Bi", "4i", 0.3027, 0, 0.9279]], "relaxed_in": "r²SCAN+rVV10", "before_relaxation": {"source": "a calculated one from the Alexandria database", "space_group": "C2/m", "cell": {"a": 14.408, "b": 4.946, "c": 10.458, "beta": 115.68}, "sites": [["Ba", "2a", 0, 0, 0], ["Ba", "4i", 0.3769, 0, 0.3029], ["Mg", "4i", 0.3068, 0, 0.6413], ["Bi", "4i", 0.0915, 0, 0.3972], ["Bi", "4i", 0.2992, 0, 0.925]]}}, "values": {"formation_energy_eV_per_atom": -0.866, "energy_above_hull_meV_per_atom": 68, "cohesive_energy_eV_per_atom": 3.14, "band_gap_eV": 0.21, "gap_is_direct": false, "least_direct_gap_eV": 0.27, "density_g_per_cm3": 6.65, "volume_Å3_per_atom": 35.97, "magnetic_order": "antiferromagnetic", "kind_of_order_is_decided_in_this_method": true, "net_moment_μB_per_formula_unit": 0.0, "formation_energy_with_spin_orbit_eV_per_atom": -0.865, "band_gap_with_spin_orbit_eV": 0.0, "dimensions_of_bonding": 3, "is_polar": false, "nearest_neighbours_Å": {"Mg–Bi": 2.94, "Ba–Bi": 3.54}, "neighbours": {"Ba1": "6 Bi (4 at 3.56 and 2 at 3.67 Å) [octahedron, angles 85 to 95°]", "Ba2": "7 Bi at 3.54 to 3.81 Å, 3 Mg (2 at 3.85 and 1 at 4.08 Å) and 1 Ba at 3.95 Å", "Mg": "4 Bi (2 at 2.94 and 2 at 2.99 Å), 2 Mg at 3.56 Å and 3 Ba (2 at 3.85 and 1 at 4.08 Å)", "Bi1": "3 Mg (2 at 2.94 and 1 at 2.99 Å) and 5 Ba (1 at 3.67, 2 at 3.70 and 2 at 3.81 Å)", "Bi2": "1 Mg at 2.99 Å, 2 Bi at 3.53 Å and 5 Ba (1 at 3.54, 2 at 3.56 and 2 at 3.59 Å)"}, "lowest_mixture_of_other_formulas": [{"formula": "Ba2MgBi2", "space_group": "Ibam", "share_of_atoms": 0.556, "formation_energy_eV_per_atom": -1.025, "structure_is_by_analogy": true}, {"formula": "BaMgBi2", "space_group": "Imm2", "share_of_atoms": 0.444, "formation_energy_eV_per_atom": -0.819, "structure_is_from": "our own calculations"}], "energy_above_that_mixture_meV_per_atom": 68}, "notes_on_the_results": {"notes": ["Another structure of this formula, one from OQMD in space group C2/m too but with its atoms arranged differently, lies 63 meV per atom below the crystal. That structure has a formation energy of −0.928 eV per atom and 36.9 Å³ per atom, and is listed with 9 atoms in its primitive cell. On its own mesh of k-points, that structure's gap is zero in r²SCAN+rVV10.", "With spin–orbit coupling it has no gap, as the valence and conduction bands overlap by at least 0.09 eV.", "Spin–orbit coupling takes its largest spin moment from 0.22 to 0.13 μB."]}, "run_times": {"relaxation_and_ground_state": ["The learned potential PET-MAD, first guess at the structure, which DFT may not use (9 atoms): 17 s on 4 vCPUs (AMD EPYC).", "r²SCAN+rVV10 single point, 2 runs (9 atoms): 19 s (108 k-points, light settings) and 29 s (30 k-points, spin-polarised) on 4 vCPUs (Intel Xeon).", "r²SCAN+rVV10 single point, 13 runs (spin-polarised, light settings): from 8 s (9 atoms, 108 k-points) to 40 s (9 atoms, 120 k-points) on 16 vCPUs, summing to 4.1 min.", "r²SCAN+rVV10 relaxation, 4 runs (spin-polarised): from 19 s (18 atoms, 60 k-points, 2 steps) to 72 s (9 atoms, 288 k-points, 2 steps) on 16 vCPUs, summing to 2.5 min.", "r²SCAN+rVV10 single point with band energies, 3 runs (18 atoms, spin-polarised): from 18 s (18 k-points, bands at 12 k-points) to 52 s (60 k-points, bands at 92 k-points) on 16 vCPUs, summing to 96 s.", "r²SCAN+rVV10+SOC single point with band energies (18 atoms, 18 k-points, bands at 12 k-points): 52 s on 16 vCPUs (Intel Xeon).", "Together these used 2.5 vCPU-hours."]}}